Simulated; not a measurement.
{"formula": "Ba8RhPdPt2", "space_group": "Cmmm", "property": "plasma frequency and Fermi velocity", "method": {"name": "r²SCAN", "program": "The DFT code and BoltzTraP2 26.3.1", "known_error": "In our tests on 28 metals, its plasma frequencies missed the measured ones by 13% in the median and were mostly too high, most of all in the magnets Fe and FeSn, at 1.7 and 2.6 times the measured."}, "notes": ["BoltzTraP2 interpolated the bands from 316 irreducible k-points. The sums over the Fermi surface are at 300 K, without spin–orbit coupling. The plasma frequency is Drude's, unscreened. All electrons are taken to have one mean free path λ, which isn't calculated. Correlations that make electrons heavier are left out."], "structure": {"cell": {"a": 10.564, "b": 10.594, "c": 9.262}, "sites": [["Ba", "4i", 0, 0.2951, 0], ["Ba", "4j", 0, 0.3034, 0.5], ["Ba", "8o", 0.1993, 0, 0.2422], ["Rh", "2a", 0, 0, 0], ["Pd", "2d", 0, 0, 0.5], ["Pt", "4l", 0, 0.5, 0.2484]], "relaxed_in": "r²SCAN", "starting_structure": "a calculated one from the Alexandria database"}, "values": {"plasma_frequency_eV": 1.91, "rms_fermi_velocity_1e5_m_per_s": 3.79, "resistivity_times_mean_free_path_1e-16_ohm_m2": 54.1, "lowest_plasma_frequency_eV": 1.89, "highest_plasma_frequency_eV": 1.95, "resistivity_times_mean_free_path_along_best_axis_1e-16_ohm_m2": 49.0, "resistivity_times_mean_free_path_along_worst_axis_1e-16_ohm_m2": 61.5}, "ground_state": {"method": "r²SCAN", "program": "dft", "energy_above_hull_meV_per_atom": 10, "magnetic_order": "none"}, "notes_on_the_results": {"notes": ["The plasma frequency is 1.95 eV along a, 1.90 along c and 1.89 along b, with a root mean square of 1.91. On their own k-mesh, these sums have 0.42 states per eV and atom at the Fermi level.", "The resistivity times λ is 49.0 × 10⁻¹⁶ Ω m² along a, 53.4 along b and 61.5 along c, with a harmonic mean of 54.1.", "The remaining notes are on the crystal's structure and ground state.", "The crystal's relaxation began in space group P2/m with 12 atoms in the primitive cell, and ended within 0.03 Å of the higher symmetry of space group Cmmm."]}, "run_times": {"this_property": ["r²SCAN single point with band energies, 5 runs (12 atoms, 96 k-points): from 12 s (bands at 52 k-points) to 46 s (bands at 320 k-points) on 16 vCPUs (AMD EPYC), summing to 2.6 min.", "BoltzTraP2, band interpolation and Boltzmann transport, 3 runs (12 atoms, 6 bands): from 2 s (52 irreducible k-points) to 3 s (316 irreducible k-points) on 4 vCPUs (AMD EPYC), summing to 7 s.", "Together these used 42 vCPU-minutes."]}}